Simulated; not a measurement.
{"formula": "ZrNiCuGa", "space_group": "F-43m", "property": "Bader charges", "method": {"name": "r²SCAN, with Bader's analysis of the density", "program": "our DFT code", "known_error": "In our tests on over 100 crystals, our DFT code's and VASP's mean charges of an element differed by 0.01 e in the median, and by about 0.3 e at most, in perchlorates, where our DFT code's match a calculation with all the electrons."}, "notes": ["A Bader charge is not an oxidation state: in a salt it's usually smaller, and in an alloy it also counts how the atoms share the space.", "Our own script averages the atoms' charges, and gives any maximum of the density on a bond between two like atoms of a non-metal or metalloid to those atoms.", "Electrons between the atoms, as in an electride, count as an atom's unless the density has a maximum there."], "structure": {"cell": {"a": 6.116}, "sites": [["Zr", "4a", 0, 0, 0], ["Ni", "4c", 0.25, 0.25, 0.25], ["Cu", "4d", 0.75, 0.75, 0.75], ["Ga", "4b", 0.5, 0.5, 0.5]], "relaxed_in": "r²SCAN", "starting_structure": "a calculated one from the Open Quantum Materials Database"}, "values": {"mean_charges_e": {"Zr": 1.51, "Ni": -0.82, "Cu": -0.52, "Ga": -0.17}, "mean_basin_volumes_Å3": {"Zr": 13.2, "Ni": 14.9, "Cu": 13.9, "Ga": 15.2}}, "ground_state": {"method": "r²SCAN", "program": "our DFT code", "energy_above_hull_meV_per_atom": 64, "magnetic_order": "none"}, "run_times": {"this_property": ["Our DFT code, r²SCAN single point with Bader charges (4 atoms, 15×15×15 k-mesh): 11 s on 4 vCPUs (AMD EPYC)."]}}